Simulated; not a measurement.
{"formula": "CdP2", "space_group": "P4_32_12", "property": "relaxed structure and ground state", "method": {"name": "BLYP", "program": "dft", "in_general": "The crystal is relaxed with density functional theory in a plane-wave PAW code, using BLYP, a GGA functional, with spin. DFT starts from a learned potential's guess (PET-MAD or PET-OMat) where that lies near the starting structure, and from the starting structure too where the guess goes far. A few collinear magnetic orders are tried wherever a moment survives, and the relaxation keeps the starting symmetry unless such an order lowers it. All this is at 0 K, for perfectly ordered crystals, without zero-point energy, spin–orbit coupling, a Hubbard U or long-range dispersion forces."}, "structure": {"cell": {"a": 5.481, "c": 20.316}, "sites": [["Cd", "8b", 0.1297, 0.3461, 0.2012], ["P", "8b", 0.0186, 0.0262, 0.626], ["P", "8b", 0.1915, 0.7109, 0.4344]], "relaxed_in": "BLYP", "starting_structure": "a calculated one from the Materials Project", "before_relaxation": {"space_group": "P4_32_12", "cell": {"a": 5.316, "c": 19.846}, "sites": [["Cd", "8b", 0.127, 0.3465, 0.2016], ["P", "8b", 0.0197, 0.0243, 0.626], ["P", "8b", 0.1925, 0.7142, 0.4345]]}}, "values": {"volume_Å3_per_atom": 25.43, "density_g_per_cm3": 3.8, "formation_energy_eV_per_atom": -0.188, "band_gap_eV": 1.33, "least_direct_gap_eV": 1.44, "magnetic_order": "none"}, "notes_on_the_results": {"notes": ["Relaxed CdP₂: space group P4_32_12, 24 atoms in the primitive cell, 25.43 Å³ per atom, 3.80 g/cm³", "Neighbours: Cd has 4 P (1 at 2.63, 1 at 2.67 and 2 at 2.68 Å) [CdP₄ tetrahedron, angles 100 to 125°]. P1 has 2 P at 2.22 and 2.27 Å (111° apart) and 2 Cd at 2.67 and 2.68 Å. P2 has 2 P at 2.22 and 2.27 Å (110° apart) and 2 Cd at 2.63 and 2.68 Å.", "Formation energy: −0.188 eV per atom, from hcp Cd (space group P6_3/mmc) and black P (space group Cmce; measured enthalpies usually start from red P or else from white P, which lies higher).", "Magnetism: no moments survive from a start with parallel spins.", "Band gap (BLYP): 1.33 eV, indirect, from a point near k = (0.27, 0.27, 0) to M. The least direct gap is 1.44 eV, at M. Here k is in the reciprocal axes of the conventional cell."]}, "run_times": {"this_calculation": ["BLYP single point, 2 runs (24 atoms): 27 s (64 k-points) and 66 s (18 k-points, spin-polarised) on 4 vCPUs.", "BLYP relaxation (24 atoms, 18 k-points, 6 steps): 70 s on 4 vCPUs (AMD EPYC).", "BLYP single point with band energies (24 atoms, 18 k-points, bands at 39 k-points): 22 s on 16 vCPUs (AMD EPYC).", "BLYP single point with band energies (24 atoms, 18 k-points, bands at 22 k-points): 53 s on 4 vCPUs (AMD EPYC).", "Together these used 20 vCPU-minutes."]}}